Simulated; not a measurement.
{"formula": "La3Al4Sn2", "space_group": "C2/m", "property": "orbital make-up of the electronic states", "method": {"name": "r²SCAN, with Löwdin's projections of the states", "program": "our DFT code", "known_error": "In our tests on 61 crystals, our DFT code and VASP agreed within 0.05 eV on a centre and 1 point on a share nine times in ten, but another choice of orbitals often changes a share by 10 to 60% of itself, and typically moves a centre by 0.1 eV, or by 0.3 for an early metal's d and 0.7 for a metal's p."}, "notes": ["Our DFT code projects the states on free atoms' orbitals, made orthogonal by Löwdin's method, and our own script averages over energy, so counts and shares are approximate.", "A shell's centre is the mean energy of the middle 80% of its filled states, over all its element's atoms, and its marks are the means around their 10% and 90% points. Its count includes its share of the bonds, so a formally empty shell has one too.", "Energies are from the Fermi level, and states are counted down to −12 eV, or −17 for La 5d, Al 3p, Sn 5s and Sn 5p. A shell may have gaps between its marks, so its centre is a mean and needn't be a level. Weight in a distant band can pull a mark far out, and the centre too.", "Densities of states are of both spins, and are converged to about 5%, except beside narrow peaks and in dips. Those at the Fermi level are averaged over about 0.1 eV, so beside a steep edge they take in its tail.", "The rest of the states lies in shells that aren't named, such as most elements' outer s, or in no orbital, as between the atoms. Most metals' empty p shells aren't projected on, so their neighbours' counts and shares take in part of that weight.", "The d shell of La is wide enough to take in part of the neighbours' states, so its weight in the filled states and at the Fermi level can be too high.", "The f shell of La is empty in the free atom, so its count is mixed in from other states, and its weight in the filled states and at the Fermi level depends much on the projection.", "These states are calculated without spin–orbit coupling, which would split Sn 5p."], "values": {"filled_shells": {"La 5d": {"electrons_per_atom": 2.2, "centre_eV": -1.74, "lower_mark_eV": -5.9, "upper_mark_eV": -0.3}, "La 4f": {"electrons_per_atom": 0.1, "centre_eV": -1.61, "lower_mark_eV": -4.6, "upper_mark_eV": -0.2}, "Al 3p": {"electrons_per_atom": 2.2, "centre_eV": -2.5, "lower_mark_eV": -6.6, "upper_mark_eV": -0.7}, "Sn 5s": {"electrons_per_atom": 1.2, "centre_eV": -8.16, "lower_mark_eV": -9.0, "upper_mark_eV": -4.7}, "Sn 5p": {"electrons_per_atom": 2.8, "centre_eV": -2.72, "lower_mark_eV": -5.7, "upper_mark_eV": -1.3}}, "states_at_the_fermi_level_per_eV_per_atom": 0.34, "mean_states_per_eV_per_atom_in_ranges_from_the_fermi_level": {"−1.5 to 0 eV": 0.58, "−0.3 to 0 eV": 0.42, "0 to 0.3 eV": 0.3, "0 to 1.5 eV": 0.58}, "shares_at_the_fermi_level_percent": {"La 5d": 62, "Al 3p": 21, "Sn 5p": 6, "La 4f": 5, "Sn 5s": 1, "the rest": 5}, "states_at_the_fermi_level_per_eV_per_atom_of_its_element": {"La 5d": 0.64, "La 4f": 0.056, "Al 3p": 0.16, "Sn 5s": 0.014, "Sn 5p": 0.097}}, "structure": {"cell": {"a": 11.936, "b": 4.511, "c": 9.021, "beta": 101.36}, "sites": [["La", "2a", 0, 0, 0], ["La", "4i", 0.335, 0, 0.3305], ["Al", "4i", 0.0445, 0, 0.3855], ["Al", "4i", 0.2699, 0, 0.9472], ["Sn", "4i", 0.3837, 0, 0.72]], "relaxed_in": "r²SCAN", "starting_structure": "a calculated one from the Alexandria database"}, "ground_state": {"method": "r²SCAN", "program": "our DFT code", "energy_above_hull_meV_per_atom": 0, "magnetic_order": "none"}, "notes_on_the_results": {"notes": ["Within 1.5 eV of the Fermi level the density of states, per eV and atom and averaged over about 0.1 eV, is highest (0.99) at +0.95 eV. Within 1.5 eV of the Fermi level it is lowest (0.15) at +0.45 eV."]}, "run_times": {"this_property": ["Our DFT code, r²SCAN single point with density of states (9 atoms, 324 k-points, 2,048-point k-mesh for the density of states): 50 s on 16 vCPUs (AMD EPYC)."]}}